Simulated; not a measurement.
{"fragment": "Ta((CH3)3CNH)N", "formula": "TaC4H10N2", "face": "ε-TaN(10-11)", "about": "Part of a network of reactions for the thermal atomic layer deposition of TaN on itself. The slab was cut from the crystal at rev-vdW-DF2's lattice (a = 5.210, c = 2.913 Å), and is 9.2 Å thick, with its lowest 58% of atoms held and N outermost. In rev-vdW-DF2 it had the lowest surface energy of 12 endings with the film's own formula, of 4 low-index faces that aren't polar, each in its smallest cell. In rev-vdW-DF2's tests of this slab with Cl, CO and an adatom, a finer k-mesh than the energies' moved an energy of adsorption by up to 0.02 eV (0.7%), a wider cell (where the site was the same) by 0.006 eV (0.3%), and more held layers by 0.03 eV (1.1%), where the percentages are of those energies' mean size. Vibrations are taken on a rigid slab, so by the reduced mass the stretch of a bond to one of its N, other than H's, can be a quarter or more too low. The film is taken to be this form of the crystal, though it may grow in another, or be amorphous.", "method": "Plane-wave PAW DFT. rev-vdW-DF2 made the structures and vibrations, from starts that learned potentials proposed, and r²SCAN+rVV10, optB88-vdW and RPBE are single points on those structures. optB88-vdW is close kin to rev-vdW-DF2, so their agreement shows little, and RPBE has no dispersion, so it binds large fragments too weakly. A star marks what is adsorbed. Each fragment is alone in its cell on a clean face, where a film that grows is crowded and rough. Energies are electronic, with no zero-point energy unless they say so. The slab is Ta48N48, with its lowest 56 atoms held, in a cell of 1.12 nm² by 27.5 Å, with a dipole correction. Its k-mesh is 2×2 shifted for structures and 3×3 shifted for energies, which are extrapolated from a Gaussian smearing of 0.2 eV. Each energy had a search for lower electronic states. rev-vdW-DF2's also tested for a magnet, and the other methods have spin only where it found one. Free molecules and solids were relaxed in rev-vdW-DF2 too, in cells and meshes of their own, and each method has one cutoff for them and the slab. Atoms count as bonded within 1.22 times the sum of their covalent radii plus 0.1 Å, and hollows of different stacking aren't told apart. Wavenumbers are with the slab held still, so by the reduced mass the stretch of a bond to one of its atoms is too low, by up to about half where that atom is much the lighter.", "search": "The learned potential PET-MAD relaxed 112 starts, which were made by docking it at random sites. It then tried 96 changes to the lowest. Another learned potential relaxed 144 more starts. DFT relaxed 5 of the proposed structures.", "known_errors": ["Against 9 binding energies of H, O and small molecules on Ru, Rh and Ir, derived from measurements, the mean absolute error was 0.33 eV (29% of the mean size) in rev-vdW-DF2, 0.49 (43%) in r²SCAN+rVV10, 0.33 (29%) in optB88-vdW and 0.29 (25%) in RPBE. In rev-vdW-DF2, all of them were too strong. RPBE's error is mostly that of NH₃ and two alkanes, which it binds too weakly or not at all. In rev-vdW-DF2, 7 differences between them of over 0.2 eV (0.61 on average) were 25% off, and 100% had the right sign. So rev-vdW-DF2 missed our pass mark (0.2 eV and 25%, with differences under 50% off and 85% right in sign). Trends between faces are barely tested. No measured case had a halogen, a precursor or a large ligand, or was on Mo or a compound.", "In all 26 whole reactions that were checked against tabulated enthalpies (of metal halides, carbonyls and RuO₄), all four methods put the way from the gaseous precursor to the film too far uphill, by a mean 1.6 to 1.9 eV a molecule (47% to 57% of the mean size). Their spread doesn't show this error, and how it's shared among the steps is unknown.", "A random 75 early fragments were searched again, about three times as hard and from another seed. In rev-vdW-DF2 that found a state over 0.1 eV lower (3% of a mean formation energy) in 6 of them, by at most 0.8 eV. The larger ones among them had had about 50 to 65 starts on PET-MAD, where later ones have 112."], "formation_energy_eV": {"reaction": "Ta(solid) + 4 CH4(g) + 2 NH3(g) → Ta((CH3)3CNH)N* + 6 H2(g)", "rev-vdW-DF2": 0.11, "r²SCAN+rVV10": 0.34, "optB88-vdW": -0.09, "RPBE": 2.39, "range": "2.48 eV, 339% of their mean size (0.43 eV without RPBE)", "signs": "differ"}, "in_rev-vdW-DF2": {"bonded": "Ta to 2 N and 4 Ta; N to 1 Ta; N to 2 Ta", "bonds_to_the_slab_Å": {"Ta1–N(s)": [2.03, 2.07], "Ta1–Ta(s)": [2.68, 3.09, 3.26, 3.31], "N15–Ta(s)": [2.27], "N17–Ta(s)": [2.09, 2.17]}, "own_bonds_Å": {"C2–C6": 1.53, "C6–C7": 1.53, "Ta1–C11": 2.68, "C6–C11": 1.54, "Ta1–N15": 2.16, "C6–N15": 1.5, "Ta1–N17": 1.97}, "bader_charge_e": -0.18, "bader_charges_e": {"Ta1": 1.89, "C2": 0.02, "C6": 0.34, "C7": 0.0, "C11": -0.08, "N15": -1.26, "N17": -1.46}, "work_function_eV": {"clean": 4.28, "with_it": 3.08}, "d_band_centre_of_the_bonded_atoms_when_clean_eV": 0.92, "largest_move_of_a_slab_atom_Å": 0.16, "wavenumbers_cm-1": "49 68 72 122 148 163 187 204 254 263 295 319 339 361 383 439 454 502 574 674 678 739 879 889 895 923 986 1011 1136 1173 1204 1287 1309 1347 1371 1419 1427 1431 1447 1453 1460 2752 2820 2917 2933 2986 2999 3003 3006 3012 3322", "poses_and_their_eV_above_it_on_the_structures_mesh": [["Ta to 2 N and 4 Ta; N to 1 Ta; N to 2 Ta", 0.0], ["Ta to 2 N and 4 Ta; N to 2 Ta", 0.06], ["Ta to 2 N and 4 Ta; N to 2 Ta", 0.09], ["Ta to 2 N and 4 Ta; N to 2 Ta", 0.12]], "structure_Å": "Ta1 0.00 0.00 0.99; C2 2.38 0.71 4.08; H3 3.24 1.38 3.91; H4 2.53 0.20 5.04; H5 1.47 1.33 4.15; C6 2.27 -0.29 2.93; C7 3.55 -1.14 2.84; H8 3.72 -1.69 3.78; H9 3.48 -1.86 2.01; H10 4.42 -0.49 2.65; C11 1.05 -1.20 3.14; H12 0.13 -0.60 3.35; H13 0.91 -1.87 2.25; H14 1.15 -1.88 4.00; N15 2.00 0.46 1.66; H16 2.32 1.43 1.74; N17 -1.57 1.11 0.58; Ta(s) -1.42 0.01 -1.28; Ta(s) 0.60 -2.60 -0.87; Ta(s) 0.57 2.66 -0.89; N(s) 0.64 0.61 -0.88; Ta(s) 2.74 -0.02 -0.44; N(s) -0.93 -1.61 0.16; Ta(s) -2.54 2.62 -0.48"}, "run_times": ["a search for a fragment's poses with the learned potential PET-MAD (113 atoms): 837 s on 16 vCPUs (AMD EPYC).", "relaxations with a learned potential, and not DFT (113 atoms): 41 s on one shared H100.", "rev-vdW-DF2 relaxation of a slab, 6 runs (96 to 113 atoms): 72 to 2,182 s each on 16 vCPUs (AMD EPYC, Intel Xeon).", "rev-vdW-DF2 single point on a slab, with a search for lower electronic states, 3 runs (96 to 113 atoms): 88 to 1,356 s each on 16 vCPUs (AMD EPYC, Intel Xeon).", "r²SCAN+rVV10 single point on a slab, with a search for lower electronic states, 2 runs (96 to 113 atoms): 280 to 342 s each on 16 vCPUs (AMD EPYC).", "optB88-vdW single point on a slab, with a search for lower electronic states, 2 runs (96 to 113 atoms): 127 to 233 s each on 16 vCPUs (Intel Xeon).", "RPBE single point on a slab, with a search for lower electronic states, 2 runs (96 to 113 atoms): 101 to 103 s each on 16 vCPUs (AMD EPYC, Intel Xeon).", "a run of the DFT code that needed more memory (113 atoms): 432 s on 16 vCPUs (AMD EPYC).", "rev-vdW-DF2 single point on a slab, with a search for lower electronic states (113 atoms): 560 s on 32 vCPUs (Intel Xeon).", "rev-vdW-DF2 force constants of an adsorbate by finite differences in the DFT code, 3 runs (113 atoms): 1,133 to 1,365 s each on 16 vCPUs (AMD EPYC, Intel Xeon)."]}